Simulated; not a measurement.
{"formula": "EuBiO2F", "space_group": "P2_1/m", "property": "band gap", "method": {"name": "HSE06, without phonons or spin–orbit coupling", "program": "dft", "known_error": "In our tests HSE06 left no gap in two magnets that are measured to have one of about 1 eV or more."}, "notes": ["The calculation keeps the crystal's symmetry, so it could miss a gap that needs orbitals or charges to order, or atoms to pair.", "The remaining notes are on the crystal's structure and ground state.", "r²SCAN puts Eu's filled 4f levels too high, which narrows the gap of a compound of divalent Eu or closes it, and its volume can be 5% too small.", "Without a U, r²SCAN can turn an insulating oxide or halide with moments into a metal.", "r²SCAN can choose the wrong magnetic order in a metal."], "caution": "The crystal's structure or ground state is in some doubt; see the notes after the results.", "values": {"band_gap_eV": 0.0}, "structure": {"cell": {"a": 6.603, "b": 3.95, "c": 8.384, "beta": 122.05}, "sites": [["Eu", "2e", 0.2109, 0.25, 0.4603], ["Bi", "2e", 0.204, 0.25, 0.9525], ["O", "2e", 0.0513, 0.25, 0.6574], ["O", "2e", 0.9775, 0.25, 0.1083], ["F", "2e", 0.5272, 0.25, 0.3889]], "relaxed_in": "r²SCAN", "starting_structure": "a calculated one from the Open Quantum Materials Database"}, "ground_state": {"method": "r²SCAN", "program": "dft", "energy_above_hull_meV_per_atom": 95, "band_gap_eV": 0.0, "band_gap_with_spin_orbit_eV": 0.0, "magnetic_order": "ferromagnetic", "kind_of_order_is_decided_in_this_method": false}, "notes_on_the_results": {"notes": ["Neither spin has a gap at the Fermi level in HSE06.", "The remaining notes are on the crystal's structure and ground state.", "The magnetic order is undecided, since the lowest states are too close to rank with confidence."]}, "run_times": {"this_property": ["HSE06 single point with band energies, 2 runs (10 atoms, 80 k-points, bands at 12 k-points, spin-polarised): 8.1 to 13 min each on 16 vCPUs.", "PBEsol+U single point (10 atoms, 18 k-points, spin-polarised): 12 s on 4 vCPUs (AMD EPYC).", "PBEsol+U search for the lowest filling of the orbitals (10 atoms, 18 k-points, spin-polarised, light settings): 63 s on 4 vCPUs (AMD EPYC).", "PBEsol+U single point (10 atoms, 18 k-points, spin-polarised): 13 s on 4 vCPUs (Intel Xeon).", "Together these used 5.7 vCPU-hours."]}}